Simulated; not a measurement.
{"formula": "HfZr5In4", "space_group": "P4/mmm", "property": "electric field gradients and quadrupole couplings", "method": {"name": "r²SCAN", "program": "dft", "known_error": "In our tests on 74 crystals, 83 quadrupole couplings of various elements lay typically 10% from the measured ones, and within 25% four times in five, though small ones can be far off."}, "notes": ["The gradients are for atoms at rest. Vzz is the tensor's principal value of largest size. A coupling is the size of eQVzz/h, for the isotope's tabulated quadrupole moment Q (Stone, IAEA, INDC(NDS)-0833, 2021). A site's number counts its element's sites in the structure's order.", "Spin–orbit coupling is left out, which can move the gradients at and beside Hf and In. In our tests it moved some heavy elements' by next to nothing, and Bi's in Bi₂Se₃ by over half."], "caution": "Some of these results are doubtful; see the notes after them.", "structure": {"cell": {"a": 3.154, "c": 22.36}, "sites": [["Hf", "1a", 0, 0, 0], ["Zr", "1d", 0.5, 0.5, 0.5], ["Zr", "2h", 0.5, 0.5, 0.1009], ["Zr", "2h", 0.5, 0.5, 0.3027], ["In", "2g", 0, 0, 0.2037], ["In", "2g", 0, 0, 0.4012]], "relaxed_in": "r²SCAN", "starting_structure": "a calculated one from the Alexandria database"}, "values": {"sites": {"Hf": {"Vzz_1e21_V_per_m2": -9.08, "asymmetry": 0.0, "isotope": "177Hf", "quadrupole_coupling_size_MHz": 740, "highest_NQR_line_MHz": 159}, "Zr1": {"Vzz_1e21_V_per_m2": 5.29, "asymmetry": 0.0, "isotope": "91Zr", "quadrupole_coupling_size_MHz": 22.5, "highest_NQR_line_MHz": 6.75}, "Zr2": {"Vzz_1e21_V_per_m2": 1.71, "asymmetry": 0.0, "isotope": "91Zr", "quadrupole_coupling_size_MHz": 7.26, "highest_NQR_line_MHz": 2.18}, "Zr3": {"Vzz_1e21_V_per_m2": 5.19, "asymmetry": 0.0, "isotope": "91Zr", "quadrupole_coupling_size_MHz": 22.1, "highest_NQR_line_MHz": 6.63}, "In1": {"Vzz_1e21_V_per_m2": -13.8, "asymmetry": 0.0, "Vzz_axis": "along c", "isotope": "115In", "quadrupole_coupling_size_MHz": 257, "highest_NQR_line_MHz": 42.9}, "In2": {"Vzz_1e21_V_per_m2": -14.6, "asymmetry": 0.0, "Vzz_axis": "along c", "isotope": "115In", "quadrupole_coupling_size_MHz": 273, "highest_NQR_line_MHz": 45.5}}}, "ground_state": {"method": "r²SCAN", "program": "dft", "energy_above_hull_meV_per_atom": 23, "magnetic_order": "none"}, "notes_on_the_results": {"notes": ["By Löwdin's projections, In1's p orbital along the axis of Vzz holds 0.96 electrons, and the two across it 0.73 each on average; In2's p orbital along the axis of Vzz holds 0.96 electrons, and the two across it 0.73 each on average. These counts move charge from anions to cations, so they compare only between sites with like neighbours, and to about 0.03 electron. In our tests such counts followed large changes of a gradient, but not always those of about 10%.", "At Hf, Zr1, Zr2 and Zr3, a coarser mesh of k-points may change the gradient by up to a quarter, or by 0.04 × 10²¹ V/m² where it is small."]}, "run_times": {"this_property": ["r²SCAN single point with electric field gradients (10 atoms, 1,944 k-points): 23 s on 16 vCPUs (AMD EPYC).", "r²SCAN single point with electric field gradients (10 atoms, 784 k-points): 41 s on 4 vCPUs (AMD EPYC).", "r²SCAN single point (10 atoms, 484 k-points): 34 s on 4 vCPUs (AMD EPYC).", "Together these used 11 vCPU-minutes."]}}